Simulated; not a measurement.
{"formula": "C12H8N2O5", "space_group": "C2/c", "property": "relaxed structure and formation energy", "method": {"name": "r²SCAN+rVV10", "program": "dft", "known_error": "On molecular and organic crystals with hydrogen in our tests, none with a Hubbard U, it put 14 formation energies 0.1 eV per atom below their measured enthalpies, and made volumes 5% too small, on average. Its competing phases and elements may have used any of our builds. Put on one zero, their energies agreed within 0.13 meV per atom in nine of ten, but about one magnetic run in fifty ended in another state."}, "notes": ["A learned potential took the relaxation's first steps, and DFT finished it. No distortion of lower symmetry was looked for, except any that an order of spins or orbitals brings, so the crystal may be unstable against one.", "The hull is built from a list of measured and predicted phases of these elements, in the same method. Most of those were relaxed by a learned potential and then loosely by DFT, which in a few left the potential's cell as it was.", "The formation energy leaves out zero-point energy, which matters with so much hydrogen.", "The cohesive energy is relative to free atoms, and not to free molecules.", "An organic compound can lie far above the hull and still keep, since its bonds change only over high barriers.", "The groups are judged by their atoms' distances, and leave out bonds to metals.", "A label such as C1 counts that element's sites, in the structure's order.", "The formation energy is relative to graphite, H₂ molecules, O₂ molecules and N₂ molecules.", "Our list of phases has no other structure of this formula, so none was compared.", "In a crystal of molecules, the gap in r²SCAN+rVV10 was typically 35 to 45% narrower than by G₀W₀ in our tests."], "values": {"formation_energy_eV_per_atom": -0.107, "energy_above_hull_meV_per_atom": 482, "cohesive_energy_eV_per_atom": 5.11, "band_gap_eV": 2.19, "gap_is_direct": true, "least_direct_gap_eV": 2.19, "density_g_per_cm3": 1.61, "volume_Å3_per_atom": 9.92, "magnetic_order": "none", "covalent_groups_of_non_metals_per_formula_unit": {"C12H8N2O5": 1}, "dimensions_of_bonding": 0, "is_polar": false, "nearest_neighbours_Å": {"C–H": 1.08, "O–N": 1.23, "C–O": 1.37, "C–C": 1.38}, "neighbours": {"C1, C2, C5 and C6": "1 H at 1.08 Å and 2 C at 1.38 to 1.40 Å (C–C–C 119°)", "C3": "1 O at 1.37 Å and 2 C at 1.39 and 1.40 Å", "C4": "2 C at 1.39 Å and 1 N at 1.45 Å", "H1, H2, H3 and H4": "1 C at 1.08 Å", "O1": "2 C at 1.37 Å (120° apart)", "O2 and O3": "1 N at 1.23 Å", "N": "2 O at 1.23 Å (123° apart) and 1 C at 1.45 Å"}, "lowest_mixture_of_other_formulas": [{"formula": "NH4HCO3", "space_group": "Pccn", "share_of_atoms": 0.556, "formation_energy_eV_per_atom": -0.965, "structure_is_from": "the Materials Project"}, {"formula": "C", "share_of_atoms": 0.37}, {"formula": "C3H3O3N3", "space_group": "C2/c", "share_of_atoms": 0.074, "formation_energy_eV_per_atom": -0.711, "structure_is_from": "the Materials Project"}], "energy_above_that_mixture_meV_per_atom": 482}, "structure": {"cell": {"a": 12.288, "b": 9.175, "c": 9.514, "beta": 92.59}, "sites": [["C", "8f", 0.0088, 0.2482, 0.0894], ["C", "8f", 0.0317, 0.3143, 0.5322], ["C", "8f", 0.0407, 0.1208, 0.3653], ["C", "8f", 0.1202, 0.2521, 0.6064], ["C", "8f", 0.1282, 0.0573, 0.4411], ["C", "8f", 0.1683, 0.1232, 0.5635], ["H", "8f", 0.0057, 0.4112, 0.9274], ["H", "8f", 0.079, 0.293, 0.1471], ["H", "8f", 0.1639, 0.0427, 0.9035], ["H", "8f", 0.2369, 0.077, 0.6237], ["O", "4e", 0, 0.0461, 0.25], ["O", "8f", 0.1333, 0.4529, 0.7505], ["O", "8f", 0.2306, 0.2636, 0.8088], ["N", "8f", 0.1641, 0.3271, 0.7299]], "relaxed_in": "r²SCAN+rVV10", "before_relaxation": {"source": "a measured one from the Crystallography Open Database", "space_group": "C2/c", "cell": {"a": 12.408, "b": 9.271, "c": 9.803, "beta": 94.61}, "sites": [["C", "8f", 0.01, 0.2431, 0.0926], ["C", "8f", 0.0301, 0.3085, 0.5274], ["C", "8f", 0.0402, 0.1186, 0.3646], ["C", "8f", 0.1184, 0.2487, 0.6016], ["C", "8f", 0.1278, 0.0581, 0.4407], ["C", "8f", 0.1676, 0.1229, 0.5613], ["H", "8f", 0.0027, 0.3937, 0.9414], ["H", "8f", 0.0707, 0.2823, 0.1451], ["H", "8f", 0.1603, 0.0275, 0.9101], ["H", "8f", 0.2271, 0.0825, 0.6152], ["O", "4e", 0, 0.0434, 0.25], ["O", "8f", 0.1302, 0.4455, 0.7468], ["O", "8f", 0.2271, 0.2582, 0.8051], ["N", "8f", 0.1617, 0.3221, 0.7264]]}}, "measured": ["Measured at 100 K: a = 12.408 Å, b = 9.271 Å, c = 9.803 Å and β = 94.61° (Chemical Communications, 2005; COD 7100486). The relaxed volume is 4.7% smaller. In the measured cell, the relaxed fractional coordinates put every atom but H within 0.09 Å of its measured place, and every H within 0.22 Å. A measured place of H is often rough, above all where it was found with X-rays, which hardly see H and put it too near the atom that it is bonded to."], "notes_on_the_results": {"notes": ["The strongest bonds, judged by their lengths, form separate C₁₂H₈O₅N₂ groups, and the shortest contact between those is H–H at 2.14 Å. Between atoms other than H it is C–O at 3.19 Å.", "No moments survive from a start with parallel spins.", "The band gap is direct, at Γ."]}, "run_times": {"relaxation_and_ground_state": ["The learned potential PET-MAD, first guess at the structure, which DFT may not use (54 atoms): 21 s on 4 vCPUs (Intel Xeon).", "r²SCAN+rVV10 single point (54 atoms, 18 k-points, spin-polarised): 7 s on 16 vCPUs (AMD EPYC).", "r²SCAN+rVV10 relaxation, 3 runs (54 atoms): from 12 s (72 k-points, 2 steps) to 19 s (18 k-points, 14 steps) on 16 vCPUs (AMD EPYC), summing to 44 s.", "r²SCAN+rVV10 single point with band energies, 2 runs (54 atoms, 18 k-points): 8 s (bands at 13 k-points) and 12 s (bands at 51 k-points) on 16 vCPUs (AMD EPYC).", "Together these used 20 vCPU-minutes."]}}